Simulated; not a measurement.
{"formula": "CrTiTaO6", "space_group": "P4_2nm", "property": "a calculation that gave no result", "of": {"calculation": "magnetocrystalline anisotropy", "settings": {"functional": "r2SCAN", "self-consistent": false}}, "method": {"name": "magnetocrystalline anisotropy, for the crystal as relaxed in r²SCAN+U (U = 1 eV on Cr and 1.4 eV on Ti)", "program": "dft"}, "notes": ["The remaining notes are on the crystal's structure and ground state.", "In our tests on oxides, the gap in r²SCAN with a U missed measured ones by 0.5 eV on average, and was about as often too wide as too narrow.", "r²SCAN+U can choose the wrong magnetic order, or give one to a crystal that really has none."], "structure": {"cell": {"a": 4.631, "c": 9.005}, "sites": [["Cr", "2a", 0, 0, 0], ["Ti", "2a", 0, 0, 0.3313], ["Ta", "2a", 0, 0, 0.667], ["O", "4c", 0.1951, 0.1951, 0.4992], ["O", "4c", 0.1949, 0.1949, 0.1687], ["O", "4c", 0.1985, 0.1985, 0.8316]], "relaxed_in": "r²SCAN+U (U = 1 eV on Cr and 1.4 eV on Ti)", "starting_structure": "a calculated one from the Materials Project"}, "ground_state": {"method": "r²SCAN+U", "program": "dft", "energy_above_hull_meV_per_atom": 0, "magnetic_order": "antiferromagnetic"}, "notes_on_the_results": {"notes": ["The anisotropy is not settled, since the spins' response to spin–orbit coupling comes out unstable. An unstable response may be the method's fault, or the calculated collinear order may be no minimum."]}, "run_times": {"this_calculation": ["r²SCAN single point with force-theorem magnetic anisotropy, stopped by an error, 3 runs (36 atoms, 45 k-points, spin-polarised): 1.9 to 3.5 min each on 16 vCPUs (AMD EPYC), summing to 8.1 min."]}}